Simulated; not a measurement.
{"formula": "NaLuSe2", "space_group": "R-3m", "property": "relaxed structure and formation energy", "method": {"name": "r²SCAN+rVV10", "program": "dft"}, "notes": ["A learned potential took the relaxation's first steps, and DFT finished it. No distortion of lower symmetry was looked for, except any that an order of spins or orbitals brings, so the crystal may be unstable against one.", "The hull is built from a list of measured and predicted phases of these elements, in the same method. Most of those were relaxed by a learned potential and then loosely by DFT, which in a few left the potential's cell as it was.", "The formation energy is relative to bcc Na, hcp Lu (ferromagnetic in r²SCAN+rVV10, unlike the real metal; the moments lower that metal by about 25 meV per Lu atom) and trigonal Se.", "Our list of phases has no other structure of this formula, so none was compared.", "The gap in r²SCAN+rVV10 is typically 20 to 30% too narrow, by our tests."], "structure": {"cell": {"a": 4.028, "c": 20.588}, "sites": [["Na", "3a", 0, 0, 0], ["Lu", "3b", 0, 0, 0.5], ["Se", "6c", 0, 0, 0.2429]], "relaxed_in": "r²SCAN+rVV10", "before_relaxation": {"source": "a calculated one, made by putting other elements into a structure from the Materials Project or the Crystallography Open Database and relaxing it with the learned potential PET-OMat", "space_group": "R-3m", "cell": {"a": 4.068, "c": 21.011}, "sites": [["Na", "3a", 0, 0, 0], ["Lu", "3b", 0, 0, 0.5], ["Se", "6c", 0, 0, 0.2416]]}}, "values": {"formation_energy_eV_per_atom": -1.934, "energy_above_hull_meV_per_atom": 0, "cohesive_energy_eV_per_atom": 4.71, "band_gap_eV": 2.22, "gap_is_direct": false, "least_direct_gap_eV": 3.35, "density_g_per_cm3": 6.13, "volume_Å3_per_atom": 24.1, "magnetic_order": "none", "dimensions_of_bonding": 3, "is_polar": false, "nearest_neighbours_Å": {"Lu–Se": 2.81, "Na–Se": 2.98}, "neighbours": {"Na": "6 Se at 2.98 Å [NaSe₆ octahedron, angles 85 to 95°]", "Lu": "6 Se at 2.81 Å [LuSe₆ octahedron]", "Se": "3 Lu at 2.81 Å and 3 Na at 2.98 Å"}, "lowest_mixture_of_other_formulas": [{"formula": "Lu2Se3", "space_group": "Fddd", "share_of_atoms": 0.625, "formation_energy_eV_per_atom": -2.095, "structure_is_from": "the Materials Project"}, {"formula": "Na2Se", "space_group": "Fm-3m", "share_of_atoms": 0.375, "formation_energy_eV_per_atom": -1.253, "structure_is_from": "the Materials Project"}], "energy_above_that_mixture_meV_per_atom": -154}, "notes_on_the_results": {"notes": ["Through its 6 Se, Na shares edges with 6 Na and 6 Lu, and corners with 6 Lu. Through its 6 Se, Lu shares edges with 6 Na and 6 Lu, and corners with 6 Na.", "The relaxed crystal is itself among the listed phases, one built by analogy with a form of NaErSe₂.", "No moments survive from a start with parallel spins.", "The band gap is indirect, from Γ to the zone-boundary point k = (0, 0.5, 1). The least direct gap lies at the zone-boundary point k = (0, 0.5, 1). Here k is in the reciprocal axes of the conventional cell."], "on_the_method": {"known_error": "On compounds with a large volume per atom in our tests, it missed measured formation enthalpies by 0.06 eV per atom and volumes by 1.7% on average. Its competing phases and elements may have used any of our builds. Put on one zero, their energies agreed within 0.13 meV per atom in nine of ten, but about one magnetic run in fifty ended in another state."}}, "run_times": {"relaxation_and_ground_state": ["The learned potential PET-MAD, first guess at the structure, which DFT may not use (4 atoms): 13 s on 4 vCPUs (Intel Xeon).", "r²SCAN+rVV10 single point, 2 runs (4 atoms): 4 s (108 k-points, spin-polarised) and 5 s (500 k-points) on 4 vCPUs (AMD EPYC).", "r²SCAN+rVV10 relaxation (4 atoms, 108 k-points, 5 steps): 5 s on 4 vCPUs (AMD EPYC).", "r²SCAN+rVV10 single point with band energies, 2 runs (4 atoms, 108 k-points): 3 s (bands at 9 k-points) and 6 s (bands at 68 k-points) on 4 vCPUs (AMD EPYC).", "Together these used 2.4 vCPU-minutes."]}}